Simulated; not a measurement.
{"material": "amorphous Al₂O₃ on monolayer WSe₂", "family": "amorphous insulators on monolayer channels", "design": {"channel": "WSe2", "host": "Al", "guest": null, "share": 0.4, "nitrogen": 0}, "what": "one periodic stack of amorphous Al₂O₃ and monolayer WSe₂, with two interfaces", "formula": "Al58W12H8O91Se24", "method": "A stack is periodic, with one perfect trigonal prismatic sheet of 12 formula units between the two faces of a film of the insulator. The film was melted and quenched alone by the learned potential PET-MAD, with every mass set to 25 u, and four hydrogens on each face, which extra anions balance (two H₂O in an oxide). Restraints kept it within 21 Å, the anions apart, and each hydrogen on an anion near its face. That potential, with D3's dispersion, laid the sheet on the film and set the stack's height. Then r²SCAN+rVV10 relaxed its atoms for up to about eight steps at Γ, and r²SCAN at one other k-point lined up the sheet and the film's middle by the potentials at their atoms. The insulator's edges are medians over 6 cells of the glass alone, which PET-MAD quenched and r²SCAN relaxed. They are from PBE0 with 1/ε∞ of exact exchange, in one snapshot of PET-MAD's zero-point and 300 K vibrations. The sheet is cut from the 2H crystal, as r²SCAN+rVV10 relaxes that. Its edges are the free sheet's in HSE06, each moved as spin–orbit coupling moves r²SCAN's. The code is our DFT code, but for the crystal, the spin–orbit shifts and the glass's ε∞, which are VASP's.", "check_against_measurements": {"summary": "This method failed its check, against 20 barriers for holes by photoemission on MoS₂ and WS₂ of one or more layers. A change of insulator was 1.31 eV off (root mean square), where 0.5 was allowed and predicting no change gives 1.28. The values were 1.0 eV off, and the worst, one each of TiO₂ and ZnO, 2.5 eV. Three changes of channel on silica were 0.95 eV off, against 0.57. Six conduction edges by internal photoemission were from 0.4 eV too low to 1.4 eV too high. These figures are from before hydrogen was tethered to the anions in the melt. The channel's gap, which the barrier for electrons subtracts, is unchecked, as are the density, the permittivity and the bonds.", "properties": {}}, "caveats": ["The barriers rest on the dipoles of the film's faces, which the potential and the assumed amount of hydrogen set, and the standard errors leave that out. The potential feels no long-range field, and nothing keeps a film unpolarised. So a stack's barriers are for the film's middle, between faces whose own can differ by 2 eV. An insulator that is grown on a sheet may meet it quite differently, and its screening of the sheet's gap isn't included.", "A stack has a gap if r²SCAN gives it over 0.3 eV at its one k-point. The others are averaged in, and the mean is unsound if they are the majority.", "By our own rule, a cell is partly crystallised if its cations' strongest Bragg peak is over half a perfect crystal's. Glassy ones have 0.15 to 0.4 of it, and some lie between.", "The hybrid's gaps of these glasses can miss those of real films by about 2 eV either way. Silica's is 9.9 eV against a measured 8.9 (Afanas'ev and Stesmans, 2000).", "The quick quench leaves defects in some films, such as molecules of water, or silicon with under four anions."], "this_stack": {"electron_barrier_ev": 1.504, "hole_barrier_ev": 3.983, "r2scan_gap_at_one_k_point_ev": 2.273}, "mean_of_all_stacks": {"electron_barrier_ev": 1.333, "hole_barrier_ev": 4.154, "percent_with_a_gap": 100.0}, "partly_crystallised": false, "strongest_bragg_peak_of_the_cations": 0.261, "closest_pair_across_without_hydrogen": {"atoms": "Se–O", "angstrom": 2.95}, "hydrogens_on_no_anion": 0, "quench_ps": 14.7, "structure_from_learned_potential": {"lattice_angstrom": [[11.424, 0.0, 0.0], [-5.712, 9.894, 0.0], [0.0, 0.0, 24.309]], "sites_fractional": [["W", 0.1588, 0.6598, 0.0605], ["Se", 0.8269, 0.3285, 0.9901], ["Se", 0.8244, 0.3248, 0.1251], ["W", 0.3264, 0.9953, 0.0601], ["Se", 0.992, 0.6605, 0.993], ["Se", 0.9917, 0.6597, 0.1288], ["W", 0.16, 0.1622, 0.0606], ["Se", 0.8279, 0.8279, 0.9914], ["Se", 0.8251, 0.8281, 0.1285], ["W", 0.3258, 0.4937, 0.0595], ["Se", 0.9937, 0.1601, 0.9909], ["Se", 0.9923, 0.1611, 0.1284], ["W", 0.4937, 0.8283, 0.0594], ["Se", 0.1599, 0.4953, 0.991], ["Se", 0.1589, 0.4929, 0.1281], ["W", 0.4928, 0.3286, 0.0593], ["Se", 0.1589, 0.9951, 0.9929], ["Se", 0.1604, 0.9953, 0.129], ["W", 0.6597, 0.6618, 0.0593], ["Se", 0.3254, 0.3273, 0.9911], ["Se", 0.3277, 0.3289, 0.1285], ["W", 0.8261, 0.9945, 0.0595], ["Se", 0.4927, 0.6608, 0.991], ["Se", 0.4926, 0.6614, 0.1273], ["W", 0.6584, 0.1596, 0.0576], ["Se", 0.3251, 0.8273, 0.9921], ["Se", 0.3269, 0.8283, 0.1284], ["W", 0.825, 0.494, 0.0596], ["Se", 0.4911, 0.1608, 0.9904], ["Se", 0.4944, 0.1626, 0.1271], ["W", 0.9925, 0.8279, 0.0608], ["Se", 0.66, 0.4952, 0.9908], ["Se", 0.6587, 0.495, 0.1278], ["W", 0.9937, 0.3269, 0.0588], ["Se", 0.6596, 0.9926, 0.9901], ["Se", 0.6596, 0.996, 0.1272], ["Al", 0.3902, 0.0479, 0.7741], ["O", 0.8997, 0.5332, 0.4169], ["Al", 0.5872, 0.3291, 0.3776], ["O", 0.9697, 0.2217, 0.2717], ["O", 0.3741, 0.1464, 0.6125], ["Al", 0.7062, 0.7935, 0.5479], ["O", 0.3683, 0.1536, 0.7326], ["O", 0.0245, 0.7977, 0.4605], ["O", 0.8177, 0.9384, 0.317], ["Al", 0.4437, 0.7938, 0.7421], ["O", 0.5726, 0.4755, 0.8169], ["Al", 0.0159, 0.3865, 0.6671], ["O", 0.585, 0.3322, 0.2457], ["Al", 0.1766, 0.7517, 0.7508], ["O", 0.7468, 0.6365, 0.2956], ["O", 0.7676, 0.5324, 0.6452], ["O", 0.9252, 0.3845, 0.5047], ["Al", 0.8361, 0.2516, 0.5542], ["Al", 0.3521, 0.4656, 0.6827], ["Al", 0.5399, 0.8313, 0.3903], ["Al", 0.2269, 0.5224, 0.5913], ["O", 0.8678, 0.3434, 0.6184], ["Al", 0.1318, 0.7633, 0.6203], ["O", 0.0151, 0.0768, 0.6008], ["Al", 0.3996, 0.0606, 0.3111], ["Al", 0.7886, 0.0156, 0.4617], ["O", 0.5807, 0.3897, 0.5717], ["Al", 0.4818, 0.477, 0.5683], ["O", 0.0261, 0.6524, 0.7902], ["O", 0.3002, 0.1403, 0.3115], ["Al", 0.1762, 0.6912, 0.3209], ["O", 0.2124, 0.6939, 0.3915], ["Al", 0.023, 0.8284, 0.5344], ["O", 0.8365, 0.358, 0.244], ["O", 0.5862, 0.8434, 0.2433], ["O", 0.504, 0.0552, 0.2563], ["O", 0.4936, 0.4253, 0.6735], ["O", 0.0522, 0.0038, 0.2669], ["O", 0.6906, 0.4111, 0.7334], ["Al", 0.6597, 0.5289, 0.7002], ["O", 0.1044, 0.2126, 0.3542], ["O", 0.3797, 0.3876, 0.5104], ["Al", 0.3125, 0.291, 0.3425], ["O", 0.2092, 0.8635, 0.5609], ["Al", 0.7334, 0.767, 0.3305], ["O", 0.2966, 0.2402, 0.4164], ["O", 0.2939, 0.4396, 0.3232], ["O", 0.1929, 0.7931, 0.6841], ["O", 0.7461, 0.161, 0.7469], ["O", 0.9568, 0.3257, 0.3792], ["O", 0.9387, 0.0082, 0.4458], ["O", 0.9728, 0.2165, 0.6893], ["Al", 0.0896, 0.2177, 0.6419], ["Al", 0.1124, 0.1363, 0.4186], ["O", 0.3937, 0.5201, 0.7535], ["O", 0.789, 0.3626, 0.8222], ["O", 0.1088, 0.2227, 0.4835], ["O", 0.5325, 0.7695, 0.7949], ["Al", 0.8797, 0.3728, 0.4315], ["O", 0.4719, 0.9672, 0.7371], ["O", 0.4318, 0.743, 0.4479], ["O", 0.9165, 0.9524, 0.6958], ["Al", 0.7442, 0.5474, 0.5742], ["O", 0.4933, 0.3931, 0.3435], ["Al", 0.4169, 0.6045, 0.3005], ["O", 0.8118, 0.7328, 0.3884], ["O", 0.5444, 0.8136, 0.5691], ["Al", 0.5234, 0.8554, 0.5028], ["Al", 0.0124, 0.55, 0.5346], ["O", 0.6964, 0.9895, 0.4018], ["O", 0.9023, 0.6152, 0.5425], ["O", 0.9319, 0.4458, 0.7116], ["Al", 0.6015, 0.8408, 0.6376], ["O", 0.5176, 0.1549, 0.3633], ["Al", 0.6458, 0.1008, 0.3711], ["O", 0.6896, 0.0066, 0.6656], ["Al", 0.9747, 0.0773, 0.3017], ["Al", 0.8454, 0.6039, 0.354], ["Al", 0.6069, 0.4687, 0.2852], ["Al", 0.2335, 0.3915, 0.4845], ["Al", 0.8447, 0.8436, 0.7532], ["O", 0.8877, 0.8743, 0.5377], ["O", 0.1171, 0.5996, 0.5965], ["O", 0.8534, 0.1148, 0.5234], ["O", 0.685, 0.7518, 0.8526], ["Al", 0.3758, 0.2367, 0.6753], ["Al", 0.1358, 0.4007, 0.3572], ["O", 0.6958, 0.6768, 0.7376], ["Al", 0.9132, 0.3352, 0.306], ["Al", 0.5499, 0.2283, 0.5911], ["O", 0.2853, 0.4889, 0.8511], ["Al", 0.4747, 0.8841, 0.2748], ["O", 0.0952, 0.3523, 0.6022], ["O", 0.0725, 0.4287, 0.7995], ["O", 0.5559, 0.7126, 0.3475], ["Al", 0.6135, 0.09, 0.6986], ["O", 0.6763, 0.852, 0.4848], ["O", 0.2164, 0.4638, 0.4226], ["O", 0.9403, 0.8371, 0.8051], ["O", 0.5412, 0.1796, 0.811], ["O", 0.2511, 0.8935, 0.3051], ["Al", 0.8347, 0.0675, 0.7161], ["O", 0.1347, 0.0226, 0.5226], ["Al", 0.58, 0.1693, 0.4801], ["Al", 0.2548, 0.6257, 0.4515], ["O", 0.09, 0.9837, 0.3804], ["O", 0.7192, 0.222, 0.4304], ["Al", 0.6305, 0.3657, 0.8012], ["Al", 0.778, 0.3866, 0.674], ["Al", 0.6755, 0.899, 0.829], ["Al", 0.9195, 0.905, 0.627], ["O", 0.2562, 0.5362, 0.5196], ["Al", 0.5619, 0.6188, 0.7935], ["O", 0.2811, 0.6883, 0.7678], ["Al", 0.0616, 0.6849, 0.4218], ["O", 0.528, 0.998, 0.4803], ["O", 0.1235, 0.643, 0.4826], ["O", 0.2476, 0.2769, 0.6698], ["O", 0.3776, 0.5169, 0.6097], ["O", 0.5014, 0.5448, 0.2542], ["Al", 0.9504, 0.8665, 0.4194], ["O", 0.0959, 0.8157, 0.8955], ["Al", 0.949, 0.4691, 0.7854], ["O", 0.6427, 0.6175, 0.5502], ["O", 0.5025, 0.9308, 0.3454], ["Al", 0.4085, 0.2741, 0.4718], ["O", 0.1951, 0.4796, 0.6919], ["O", 0.4146, 0.1442, 0.5103], ["O", 0.7921, 0.9596, 0.7747], ["Al", 0.6996, 0.1767, 0.8159], ["Al", 0.1462, 0.9718, 0.3126], ["Al", 0.2787, 0.0385, 0.5545], ["O", 0.0815, 0.4978, 0.3095], ["O", 0.5715, 0.3248, 0.4492], ["Al", 0.0031, 0.07, 0.5265], ["O", 0.6633, 0.2118, 0.5461], ["Al", 0.064, 0.8088, 0.8265], ["O", 0.4719, 0.742, 0.6801], ["O", 0.0239, 0.7077, 0.3432], ["O", 0.0032, 0.8125, 0.6132], ["O", 0.3378, 0.7088, 0.2864], ["O", 0.7308, 0.4311, 0.339], ["Al", 0.233, 0.5141, 0.7693], ["O", 0.7388, 0.8171, 0.6208], ["O", 0.6796, 0.0417, 0.8546], ["O", 0.232, 0.9019, 0.7932], ["Al", 0.6548, 0.2325, 0.2596], ["O", 0.7388, 0.1927, 0.3129], ["O", 0.617, 0.2211, 0.6575], ["H", 0.6796, 0.8995, 0.2547], ["H", 0.984, 0.2352, 0.2325], ["H", 0.5451, 0.6041, 0.2231], ["H", 0.8622, 0.4395, 0.224], ["H", 0.1812, 0.8235, 0.9047], ["H", 0.3176, 0.4254, 0.8532], ["H", 0.77, 0.7553, 0.86], ["H", 0.1882, 0.4395, 0.859]]}, "structure_after_r2scan": {"lattice_angstrom": [[11.424, 0.0, 0.0], [-5.712, 9.894, 0.0], [0.0, 0.0, 24.309]], "sites_fractional": [["W", 0.06, 0.6045, 0.0623], ["Se", 0.7276, 0.2724, 0.9925], ["Se", 0.723, 0.2674, 0.1286], ["W", 0.2268, 0.9402, 0.0619], ["Se", 0.8943, 0.6058, 0.9934], ["Se", 0.8935, 0.6043, 0.1312], ["W", 0.061, 0.1057, 0.0628], ["Se", 0.7292, 0.773, 0.9936], ["Se", 0.728, 0.7725, 0.1307], ["W", 0.2286, 0.4396, 0.062], ["Se", 0.895, 0.1053, 0.9933], ["Se", 0.8937, 0.1058, 0.1311], ["W", 0.3959, 0.7721, 0.0621], ["Se", 0.0614, 0.4393, 0.9931], ["Se", 0.0615, 0.4381, 0.1304], ["W", 0.3947, 0.2727, 0.0614], ["Se", 0.0601, 0.9404, 0.9937], ["Se", 0.0615, 0.9391, 0.1316], ["W", 0.5611, 0.6056, 0.0617], ["Se", 0.2269, 0.2721, 0.9934], ["Se", 0.2293, 0.2732, 0.131], ["W", 0.7275, 0.9394, 0.062], ["Se", 0.395, 0.6058, 0.993], ["Se", 0.395, 0.606, 0.131], ["W", 0.5579, 0.1036, 0.06], ["Se", 0.2292, 0.7722, 0.995], ["Se", 0.2281, 0.773, 0.1307], ["W", 0.727, 0.439, 0.0617], ["Se", 0.3917, 0.1051, 0.9919], ["Se", 0.3943, 0.1062, 0.1302], ["W", 0.8956, 0.7727, 0.0625], ["Se", 0.5616, 0.4397, 0.9926], ["Se", 0.5607, 0.4389, 0.1301], ["W", 0.8944, 0.2717, 0.0615], ["Se", 0.561, 0.9372, 0.9922], ["Se", 0.5605, 0.9408, 0.1296], ["Al", 0.4093, 0.0564, 0.7753], ["O", 0.9252, 0.5491, 0.4165], ["Al", 0.613, 0.3438, 0.3769], ["O", 0.9956, 0.2377, 0.2708], ["O", 0.3976, 0.1589, 0.6118], ["Al", 0.7284, 0.8064, 0.5471], ["O", 0.3874, 0.1584, 0.7316], ["O", 0.049, 0.8123, 0.4604], ["O", 0.8429, 0.9539, 0.3161], ["Al", 0.4651, 0.8041, 0.7423], ["O", 0.5943, 0.4869, 0.8161], ["Al", 0.0383, 0.3996, 0.6667], ["O", 0.6115, 0.3472, 0.2456], ["Al", 0.1983, 0.7627, 0.7517], ["O", 0.773, 0.6527, 0.295], ["O", 0.789, 0.5446, 0.6449], ["O", 0.949, 0.3996, 0.5039], ["Al", 0.8598, 0.2667, 0.5535], ["Al", 0.373, 0.4745, 0.6829], ["Al", 0.5658, 0.8473, 0.3896], ["Al", 0.2513, 0.5365, 0.5913], ["O", 0.8912, 0.3582, 0.6176], ["Al", 0.1539, 0.7774, 0.6209], ["O", 0.0365, 0.0913, 0.5995], ["Al", 0.426, 0.0794, 0.3085], ["Al", 0.8126, 0.0306, 0.4612], ["O", 0.6041, 0.4033, 0.5715], ["Al", 0.5052, 0.49, 0.5677], ["O", 0.0459, 0.6615, 0.7892], ["O", 0.3252, 0.1571, 0.3105], ["Al", 0.2022, 0.7071, 0.3201], ["O", 0.2368, 0.7077, 0.3908], ["Al", 0.0464, 0.8419, 0.5343], ["O", 0.865, 0.3725, 0.2405], ["O", 0.6108, 0.8556, 0.2435], ["O", 0.5309, 0.0705, 0.2545], ["O", 0.5139, 0.4335, 0.6744], ["O", 0.0773, 0.0185, 0.2669], ["O", 0.7127, 0.4223, 0.7333], ["Al", 0.6803, 0.5391, 0.7001], ["O", 0.1281, 0.2282, 0.3535], ["O", 0.4031, 0.4009, 0.5101], ["Al", 0.3389, 0.3077, 0.3416], ["O", 0.2321, 0.8766, 0.5611], ["Al", 0.7589, 0.7826, 0.3297], ["O", 0.3212, 0.2565, 0.4155], ["O", 0.3195, 0.4556, 0.3229], ["O", 0.2141, 0.8054, 0.6849], ["O", 0.7665, 0.1724, 0.7471], ["O", 0.9815, 0.3423, 0.378], ["O", 0.9631, 0.0228, 0.4458], ["O", 0.9931, 0.229, 0.6886], ["Al", 0.1104, 0.2297, 0.6417], ["Al", 0.137, 0.1523, 0.4178], ["O", 0.4158, 0.5318, 0.7532], ["O", 0.8099, 0.3731, 0.8222], ["O", 0.1334, 0.2373, 0.4831], ["O", 0.5533, 0.7791, 0.7952], ["Al", 0.904, 0.3882, 0.4306], ["O", 0.4928, 0.9772, 0.7382], ["O", 0.4564, 0.7587, 0.4469], ["O", 0.9362, 0.967, 0.6938], ["Al", 0.7676, 0.5607, 0.5738], ["O", 0.5193, 0.4085, 0.3428], ["Al", 0.4424, 0.6206, 0.2996], ["O", 0.8371, 0.7488, 0.388], ["O", 0.5635, 0.8265, 0.5686], ["Al", 0.5458, 0.87, 0.5023], ["Al", 0.0372, 0.5646, 0.5343], ["O", 0.7228, 0.0063, 0.4009], ["O", 0.9274, 0.6303, 0.5428], ["O", 0.9533, 0.4571, 0.7112], ["Al", 0.6221, 0.8542, 0.6369], ["O", 0.5423, 0.17, 0.3618], ["Al", 0.6712, 0.1169, 0.3695], ["O", 0.7095, 0.0199, 0.6651], ["Al", 0.9999, 0.0933, 0.3008], ["Al", 0.8711, 0.6202, 0.3537], ["Al", 0.6336, 0.4842, 0.2847], ["Al", 0.2576, 0.4063, 0.4844], ["Al", 0.8658, 0.8566, 0.7508], ["O", 0.9106, 0.8877, 0.5378], ["O", 0.1414, 0.614, 0.5965], ["O", 0.877, 0.1301, 0.5224], ["O", 0.7103, 0.7637, 0.8505], ["Al", 0.3964, 0.2459, 0.6754], ["Al", 0.1606, 0.4164, 0.3565], ["O", 0.7171, 0.6884, 0.7363], ["Al", 0.939, 0.3522, 0.3043], ["Al", 0.5738, 0.242, 0.5907], ["O", 0.3022, 0.4903, 0.8491], ["Al", 0.501, 0.9001, 0.2742], ["O", 0.119, 0.3663, 0.6021], ["O", 0.0923, 0.4386, 0.7984], ["O", 0.5814, 0.7274, 0.3474], ["Al", 0.6333, 0.1022, 0.6993], ["O", 0.6997, 0.8676, 0.4848], ["O", 0.2401, 0.4782, 0.4224], ["O", 0.9691, 0.8563, 0.8001], ["O", 0.5618, 0.1904, 0.8108], ["O", 0.278, 0.9109, 0.3043], ["Al", 0.8548, 0.0798, 0.7151], ["O", 0.158, 0.036, 0.5223], ["Al", 0.6041, 0.1845, 0.4791], ["Al", 0.2797, 0.6405, 0.451], ["O", 0.1164, 0.0001, 0.3805], ["O", 0.7433, 0.2383, 0.4289], ["Al", 0.6527, 0.3769, 0.8013], ["Al", 0.8005, 0.3991, 0.6735], ["Al", 0.6973, 0.91, 0.8284], ["Al", 0.9407, 0.9193, 0.6251], ["O", 0.2813, 0.5513, 0.5196], ["Al", 0.5845, 0.6307, 0.793], ["O", 0.3025, 0.6984, 0.7678], ["Al", 0.0872, 0.7002, 0.4215], ["O", 0.5534, 0.0134, 0.4789], ["O", 0.1485, 0.6575, 0.4823], ["O", 0.2678, 0.286, 0.67], ["O", 0.4006, 0.5281, 0.61], ["O", 0.5289, 0.5623, 0.2539], ["Al", 0.9762, 0.882, 0.419], ["O", 0.0741, 0.7941, 0.8962], ["Al", 0.9687, 0.4788, 0.785], ["O", 0.6658, 0.6308, 0.5496], ["O", 0.5297, 0.9469, 0.3445], ["Al", 0.4318, 0.2878, 0.4711], ["O", 0.2169, 0.4899, 0.6921], ["O", 0.4373, 0.1571, 0.5092], ["O", 0.81, 0.9696, 0.7728], ["Al", 0.7205, 0.187, 0.8164], ["Al", 0.1721, 0.9877, 0.3125], ["Al", 0.302, 0.0518, 0.5539], ["O", 0.1074, 0.514, 0.3086], ["O", 0.5946, 0.3385, 0.4484], ["Al", 0.0271, 0.0845, 0.5255], ["O", 0.6869, 0.2266, 0.5452], ["Al", 0.0791, 0.8145, 0.8264], ["O", 0.4943, 0.7548, 0.68], ["O", 0.0498, 0.7243, 0.3429], ["O", 0.0267, 0.828, 0.6133], ["O", 0.364, 0.725, 0.2861], ["O", 0.7566, 0.4482, 0.3387], ["Al", 0.2542, 0.5239, 0.7696], ["O", 0.7595, 0.8316, 0.6196], ["O", 0.7021, 0.0521, 0.855], ["O", 0.2523, 0.9098, 0.7963], ["Al", 0.6827, 0.2473, 0.2556], ["O", 0.7642, 0.2108, 0.3113], ["O", 0.6398, 0.2337, 0.6571], ["H", 0.7056, 0.9135, 0.2527], ["H", 0.9902, 0.2414, 0.2313], ["H", 0.5798, 0.6275, 0.2254], ["H", 0.8914, 0.4539, 0.2199], ["H", 0.125, 0.7551, 0.9105], ["H", 0.3414, 0.4324, 0.8518], ["H", 0.7931, 0.7656, 0.8603], ["H", 0.2075, 0.4381, 0.8599]]}, "definitions": "The barrier for holes is the channel's valence edge less the insulator's, and that for electrons is the insulator's conduction edge less the channel's. By our own rule, the glass's valence edge passes over one filled level for every 20 anions, which in oxides usually puts it 0.2 to 0.7 eV under the highest, and with nitrogen can put it further. Its conduction edge passes over up to as many empty levels that are spread over fewer than ten atoms.", "run_times": ["r²SCAN and HSE06 on the channel in our DFT code, 2 runs (3 to 12 atoms): 24 to 45 s each on 16 vCPUs (AMD EPYC, Intel Xeon).", "melt, quench and vibrations of the glass with PET-MAD, 6 runs (125 atoms): 1,840 to 2,189 s each on 4 vCPUs (Intel Xeon).", "r²SCAN relaxation of the glass in our DFT code, 6 runs (125 atoms): 111 to 282 s each on 16 vCPUs (AMD EPYC, Intel Xeon).", "levels of the glass in our DFT code, once with HSE06 and twice with dielectric-dependent PBE0, 6 runs (125 atoms): 141 to 354 s each on 16 vCPUs (AMD EPYC, Intel Xeon).", "melt and quench of the film with PET-MAD, 16 runs (157 atoms): 1,715 to 5,771 s each on 4 vCPUs (AMD EPYC).", "relaxation of the sheet on the film with PET-MAD and D3, 16 runs (193 atoms): 597 to 921 s each on 4 vCPUs (AMD EPYC).", "r²SCAN+rVV10 relaxation of the stack in our DFT code, 16 runs (193 atoms): 70 to 779 s each on 16 vCPUs (AMD EPYC, Intel Xeon)."]}